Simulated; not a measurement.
{"formula": "C14H16N6NiO4S2", "space_group": "P-1", "property": "refractive index and optical absorption", "method": {"name": "r²SCAN+rVV10 by independent particles, moved to HSE06's gap, without excitons, local fields, phonons or spin–orbit coupling", "program": "dft", "known_error": "We have no test on magnets, and in our tests on 54 other crystals with direct gaps over 1.2 eV, it missed the refractive index measured below the gap by 3% on average."}, "notes": ["In a magnet one shift for all transitions is crude, and those within an ion's own shell, which colour many such crystals, are missing.", "The onsets share the error of HSE06's gap. In our tests on 44 magnetic insulators of 3d metals, HSE06 missed the measured gap, mostly an edge of absorption, by 0.7 eV on average, and was usually too wide.", "The remaining notes are on the crystal's structure and ground state.", "Without a U, the gap in r²SCAN+rVV10 of a compound with moments on an open d shell can be several times too narrow.", "r²SCAN+rVV10 can choose the wrong magnetic order, or give one to a crystal that really has none."], "caution": "The crystal's structure or ground state is in some doubt; see the notes after the results.", "structure": {"cell": {"a": 7.439, "b": 7.864, "c": 8.833, "alpha": 73.93, "beta": 70.65, "gamma": 66.05}, "sites": [["Ni", "1a", 0, 0, 0], ["C", "2i", 0.0041, 0.2522, 0.3757], ["C", "2i", 0.0454, 0.1784, 0.2369], ["C", "2i", 0.1533, 0.3156, 0.4021], ["C", "2i", 0.1753, 0.7444, 0.5059], ["C", "2i", 0.2552, 0.8785, 0.676], ["C", "2i", 0.3084, 0.8082, 0.5332], ["C", "2i", 0.4268, 0.7692, 0.0693], ["O", "2i", 0.044, 0.2477, 0.8635], ["O", "2i", 0.168, 0.3039, 0.5406], ["N", "2i", 0.0803, 0.8873, 0.7882], ["N", "2i", 0.274, 0.3795, 0.269], ["N", "2i", 0.2907, 0.8838, 0.0185], ["H", "2i", 0.0678, 0.2599, 0.7453], ["H", "2i", 0.187, 0.165, 0.1444], ["H", "2i", 0.1616, 0.2655, 0.874], ["H", "2i", 0.2092, 0.6918, 0.3948], ["H", "2i", 0.248, 0.4123, 0.157], ["H", "2i", 0.354, 0.9299, 0.7033], ["H", "2i", 0.3804, 0.4219, 0.2796], ["H", "2i", 0.4526, 0.8019, 0.4463], ["S", "2i", 0.3854, 0.3941, 0.8605]], "relaxed_in": "r²SCAN+rVV10", "starting_structure": "a measured one from the Crystallography Open Database"}, "values": {"refractive_index_at_long_wavelengths": 1.78, "electronic_permittivity": 3.17, "refractive_index_at_589_nm": 1.82, "refractive_index_at_589_nm_by_polarisation": {"at 20° from b": 1.7, "at 35° from c": 1.82, "at 18° from a": 1.93}, "birefringence_at_long_wavelengths": 0.21, "birefringence_at_589_nm": 0.23, "abbe_number": 27, "onset_of_direct_absorption_at_1_per_μm_eV": 4.1, "onset_above_band_gap_eV": 0.11, "onset_of_direct_absorption_at_10_per_μm_eV": 5.12, "direct_absorption_at_589_nm_per_μm": 0, "efficiency_of_an_ideal_solar_cell_0.5_μm_thick_by_direct_absorption_percent": 0.0}, "ground_state": {"method": "r²SCAN+rVV10", "program": "dft", "energy_above_hull_meV_per_atom": 182, "magnetic_order": "ferromagnetic", "kind_of_order_is_decided_in_this_method": false}, "notes_on_the_results": {"notes": ["Every transition is moved up by 1.19 eV, which makes the least direct gap 4.01 eV, as in HSE06. That is also its band gap, to within 0.02 eV.", "The transition across r²SCAN+rVV10's least direct gap, at Γ, is weak: its Kane energy 2|p|²/m is 0.06 eV, as a mean over polarisations. The first transition at that point whose mean Kane energy is 1 eV or more lies 1.34 eV higher.", "Some polarisation reaches 1 per μm at 4.02 eV, and at 4.48 eV all of them do, a spread of 0.46 eV. The first polarisation lies at 47° from b and the last at 16° from b, 47° apart. In between, the strongest absorption falls back to 1.3 per μm, at 4.40 eV.", "Up to 11 eV, the mean ε₂, smoothed by 0.1 eV, has a peak of 5.4 at 7.1 eV.", "The remaining notes are on the crystal's structure and ground state.", "Its volume ends 8% smaller than in the measured structure from which it began. The calculation leaves out thermal and zero-point expansion.", "The magnetic order is undecided, since the lowest states are too close to rank with confidence. The spins lie 7.4 Å or more apart and hardly couple, so they would be paramagnetic at all but the lowest temperatures."]}, "run_times": {"this_property": ["HSE06 single point with band energies (43 atoms, 18 k-points, bands at 6 k-points, spin-polarised): 64 s on 16 vCPUs (AMD EPYC).", "r²SCAN+rVV10 single point with independent-particle optics (43 atoms, 100 k-points, 190 bands, k·p interpolation between the k-points, spin-polarised): 2.0 min on 16 vCPUs (AMD EPYC).", "r²SCAN+rVV10 single point with independent-particle optics (43 atoms, 100 k-points, 1 k-point for the optics, 66 empty bands, spin-polarised): 1.7 min on 16 vCPUs (AMD EPYC).", "Together these used 76 vCPU-minutes."]}}